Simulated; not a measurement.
{"step": "HiPr-amd* → iPr-amd* + H*", "abbreviations": {"HiPr-amd": "N,N'-diisopropylacetamidine, C8H18N2", "iPr-amd": "N,N'-diisopropylacetamidinate, C8H17N2"}, "face": "η₂-CuAl(001)", "about": "Part of a network of reactions for the thermal atomic layer deposition of CuAl on itself. The slab was cut from the crystal at rev-vdW-DF2's lattice (a = 12.064, b = 4.085, c = 6.914 Å), and is 11.3 Å thick, with its lowest 70% of atoms held and Al and Cu outermost. That cell is monoclinic, with β = 124.9°. In rev-vdW-DF2 it had the lowest surface energy of 43 endings of 6 low-index faces that aren't polar, each in its smallest cell, at chemical potentials midway between those of the film's equilibria with its two neighbouring solids. In rev-vdW-DF2's tests of this slab with Cl, CO and an adatom, a finer k-mesh than the energies' moved an energy of adsorption by up to 0.02 eV (1.6%), a wider cell (where the site was the same) by 0.01 eV (1.1%), and more held layers by 0.05 eV (3.6%), where the percentages are of those energies' mean size. The film is taken to be this form of the crystal, though it may grow in another, or be amorphous.", "method": "Plane-wave PAW DFT in our DFT code. rev-vdW-DF2 made the structures and vibrations, from starts that learned potentials proposed, and r²SCAN+rVV10, optB88-vdW and RPBE are single points on those structures. optB88-vdW is close kin to rev-vdW-DF2, so their agreement shows little, and RPBE has no dispersion, so it binds large fragments too weakly. A star marks what is adsorbed. Each fragment is alone in its cell on a clean face, where a film that grows is crowded and rough. Energies are electronic, with no zero-point energy unless they say so. The slab is Al72Cu66, with its lowest 96 atoms held, in a cell of 1.48 nm² by 30 Å, with a dipole correction. Its k-mesh is 2×2 shifted for structures and 3×3 shifted for energies, which are extrapolated from a Gaussian smearing of 0.2 eV. Each energy had a search for lower electronic states. rev-vdW-DF2's also tested for a magnet, and the other methods have spin only where it found one. Wavenumbers are with the slab held still, so by the reduced mass the stretch of a bond to one of its atoms is too low, by up to about half where that atom is much the lighter. Reactants and products are each at their lowest found, and apart, from runs that aren't among those timed here. Free molecules and solids were relaxed in rev-vdW-DF2 too, in cells and meshes of their own, and each method has one cutoff for them and the slab. Atoms count as bonded within 1.22 times the sum of their covalent radii plus 0.1 Å, and hollows of different stacking aren't told apart.", "search": "The learned potential PET-MAD began 18 scans and 40 guesses with the bonds half made, and refined the lowest, which it also tried at 24 other places. Another learned potential climbed from 32 copies of the lowest tops. A second search began from a low pose of HiPr-amd* that DFT had relaxed, and DFT also tried pulling that apart. DFT tried 2 of the lowest paths, and a lower one may exist. Moves between sites and conformers are taken to be faster than the step. One calculator jumped between all these structures, which is the likely cause of any warning on its trajectory's energy.", "known_errors": ["Against 15 barriers of small molecules on Ru, Rh, Ir and NiAl, derived from measurements (three are those of functionals that match molecular beams, one of them RPBE), the mean absolute error was 0.41 eV (46% of the mean size) in rev-vdW-DF2, 0.50 (55%) in r²SCAN+rVV10, 0.35 (39%) in optB88-vdW and 0.16 (18%) in RPBE. On average rev-vdW-DF2 put the 7 from the gas 0.56 eV (77%) too low, the 5 splittings on the surface 0.29 eV (31%) too low and the 3 recombinations 0.28 eV (22%) too high. In rev-vdW-DF2, 29 differences between them of over 0.2 eV (0.87 on average) were 58% off, and 86% had the right sign. So rev-vdW-DF2 missed our pass mark (0.2 eV and 25%, with differences under 50% off and 85% right in sign). RPBE met it. Trends between faces are barely tested. No measured case had a halogen, a precursor or a large ligand, or was on Mo or a silicide.", "A random 162 steps were searched again on PET-MAD alone, about three times as hard and from another seed. In rev-vdW-DF2 its top was over 0.1 eV lower (about 14% of a typical barrier) in 24, and that much higher in 11. Only 10 of the lower ones were converged saddles that lead to the products, and those were at most 0.5 eV lower.", "As a test of the program alone, VASP made r²SCAN+rVV10 single points on the same structures for 1099 steps of smaller fragments without spin. Its barriers differed from our DFT code's by a mean 0.004 eV (0.6% of their mean size), and by at most 0.03."], "outcome": "The top is a saddle that was converged on DFT's forces, with a negative curvature along its mode. DFT relaxations from its two sides gave the structures before and after it. Those could stop at 0.05 eV/Å, so either may be a shelf and no true minimum.", "top_above_the_reactants_eV": {"rev-vdW-DF2": 0.97, "r²SCAN+rVV10": 0.99, "optB88-vdW": 1.08, "RPBE": 0.95, "range": "0.13 eV, 13% of their mean size (0.11 eV without RPBE)"}, "top_above_the_free_molecule_eV": {"rev-vdW-DF2": -0.99, "r²SCAN+rVV10": -1.05, "optB88-vdW": -1.12, "RPBE": 0.77, "range": "1.89 eV, 192% of their mean size (0.13 eV without RPBE)", "signs": "differ, but only by RPBE's"}, "reaction_energy_eV": {"rev-vdW-DF2": -0.42, "r²SCAN+rVV10": -0.45, "optB88-vdW": -0.46, "RPBE": -0.63, "range": "0.21 eV, 43% of their mean size (0.04 eV without RPBE)", "signs": "agree"}, "rates": {"about": "By transition-state theory, at kT/h over the highest in free energy of the top and the two sides, with no tunnelling, diffusion or count of equivalent paths. Where two fragments meet, a constant is per site, and is to be multiplied by both coverages. The adsorbate's atoms vibrate harmonically on a rigid slab, with imaginary modes and those under 50 cm⁻¹ raised to that, which understates the entropy of what is loosely bound.", "°C": [200, 300, 400], "forward": {"rev-vdW-DF2_zero_point_change_to_the_top_eV": -0.19, "rev-vdW-DF2_prefactor_over_the_top_at_300_°C_per_s": "7.7e+13", "log10_rate_constant_per_s": {"rev-vdW-DF2": [5.5, 7.1, 8.2], "r²SCAN+rVV10": [5.3, 6.9, 8.0], "optB88-vdW": [4.3, 6.1, 7.3], "RPBE": [5.7, 7.2, 8.3], "range": [1.4, 1.1, 1.0], "range_without_RPBE": [1.2, 1.0, 0.9]}}, "backward": {"rev-vdW-DF2_zero_point_change_to_the_top_eV": -0.08, "rev-vdW-DF2_prefactor_over_the_top_at_300_°C_per_s": "6.7e+12", "log10_rate_constant_per_s": {"rev-vdW-DF2": [-1.2, 1.3, 3.1], "r²SCAN+rVV10": [-1.7, 0.9, 2.7], "optB88-vdW": [-2.8, 0.0, 1.9], "RPBE": [-3.2, -0.4, 1.6], "range": [2.0, 1.7, 1.5], "range_without_RPBE": [1.6, 1.3, 1.2]}}, "from_the_gas": {"about": "Of an ideal gas that is trapped at every collision, and then either leaves or takes this step, on 15 sites a nm².", "collisions_per_site_and_s_at_10_Pa": [6800.0, 6200.0, 5700.0], "log10_chance_per_collision": {"rev-vdW-DF2": [0.0, 0.0, 0.0], "r²SCAN+rVV10": [0.0, 0.0, 0.0], "optB88-vdW": [0.0, 0.0, 0.0], "RPBE": [-13.2, -11.9, -11.0], "range": [13.2, 11.9, 11.0], "range_without_RPBE": [0.0, 0.0, 0.0]}}}, "in_rev-vdW-DF2": {"apart": {"HiPr-amd*": "C to 1 Al; N to 1 Al (×2)", "iPr-amd*": "N to 1 Al (×2)", "H*": "H to 1 Al"}, "along_the_path": {"before": {"eV_against_the_top_on_the_structures_mesh": -0.61, "parting_N17–H18_Å": 1.05, "bonded": "N to 1 Al (×2)"}, "top": {"eV_against_the_top_on_the_structures_mesh": 0.0, "parting_N17–H18_Å": 1.51, "bonded": "N to 1 Al (×2)"}, "after": {"eV_against_the_top_on_the_structures_mesh": -1.03, "parting_N17–H18_Å": 3.2, "bonded": "N to 1 Al (×2); H to 1 Al and 1 Cu"}}, "at_the_top": {"bonds_to_the_slab_Å": {"N6–Al(s)": [1.98], "N17–Al(s)": [2.09]}, "own_bonds_Å": {"C1–C5": 1.5, "C5–N6": 1.32, "N6–C7": 1.49, "C7–C9": 1.53, "C7–C13": 1.53, "C5–N17": 1.39, "N17–C19": 1.5, "C19–C21": 1.53, "C19–C25": 1.53}, "bader_charge_e": -0.87, "bader_charges_e": {"C1": 0.02, "C5": 0.97, "N6": -1.34, "C7": 0.31, "C9": 0.02, "C13": 0.02, "N17": -1.23, "C19": 0.3, "C21": 0.01, "C25": 0.01}, "work_function_eV": {"clean": 4.1, "with_it": 3.16}, "largest_move_of_a_slab_atom_Å": 0.39, "wavenumbers_cm-1": "1249i 52 56 67 73 87 115 139 146 151 155 188 197 222 227 237 269 309 328 366 397 415 438 484 568 573 680 751 784 797 849 896 900 907 924 929 931 978 1009 1021 1114 1115 1116 1122 1147 1159 1262 1291 1307 1343 1347 1352 1355 1369 1370 1381 1413 1418 1420 1423 1437 1439 1444 1449 1453 1455 1525 2795 2796 2921 2929 2937 2947 2963 2983 2987 3002 3006 3011 3016 3019 3021 3026 3121", "structure_Å": "C1 0.00 0.00 3.96; H2 0.18 -0.97 4.42; H3 -0.62 0.60 4.64; H4 0.97 0.52 3.85; C5 -0.62 -0.12 2.60; N6 -0.93 -1.27 2.03; C7 -0.98 -2.56 2.78; H8 -1.42 -3.25 2.04; C9 -1.99 -2.51 3.94; H10 -2.18 -3.54 4.29; H11 -1.64 -1.93 4.80; H12 -2.94 -2.09 3.59; C13 0.37 -3.18 3.15; H14 0.20 -4.21 3.49; H15 1.02 -3.24 2.26; H16 0.92 -2.65 3.93; N17 -0.82 1.02 1.84; H18 -1.99 0.70 0.94; C19 -1.28 2.27 2.54; H20 -1.59 2.90 1.67; C21 -0.21 3.08 3.26; H22 0.06 2.66 4.24; H23 -0.59 4.10 3.43; H24 0.71 3.18 2.65; C25 -2.53 2.04 3.39; H26 -3.26 1.41 2.85; H27 -2.32 1.58 4.36; H28 -3.01 3.01 3.58; Al(s) -1.59 -1.42 0.17; Al(s) 0.46 1.43 0.23"}}, "notes": ["Whatever has over nine atoms other than H is in a wider cell than the rest. Each energy is taken against its own cell's clean slab.", "No barrier was sought between the gas and its adsorbed state."], "run_times": ["a search for a fragment's poses with the learned potential PET-MAD (166 atoms): 2,021 s on 16 vCPUs (AMD EPYC).", "a search for a step's saddles with the learned potential PET-MAD, 2 runs (166 atoms): 1,526 to 1,621 s each on 16 vCPUs (AMD EPYC, Intel Xeon).", "rev-vdW-DF2 search for a saddle and its ends in our DFT code, with the learned potential PET-MAD choosing the steps, 3 runs (166 atoms): 1,373 to 3,662 s each on 16 vCPUs (AMD EPYC, Intel Xeon).", "rev-vdW-DF2 relaxation of a slab in our DFT code (138 atoms): 83 s on 16 vCPUs (AMD EPYC).", "rev-vdW-DF2 single point on a slab in our DFT code, with a search for lower electronic states, 2 runs (138 atoms): 58 to 892 s each on 16 vCPUs (AMD EPYC, Intel Xeon).", "r²SCAN+rVV10 single point on a slab in our DFT code, with a search for lower electronic states, 2 runs (138 to 166 atoms): 311 to 410 s each on 16 vCPUs (AMD EPYC).", "optB88-vdW single point on a slab in our DFT code, with a search for lower electronic states, 2 runs (138 to 166 atoms): 196 to 238 s each on 16 vCPUs (Intel Xeon).", "RPBE single point on a slab in our DFT code, with a search for lower electronic states, 2 runs (138 to 166 atoms): 94 to 166 s each on 16 vCPUs (AMD EPYC, Intel Xeon).", "searches for saddles and their ends with a learned potential, and not DFT (166 atoms): 14 s on one shared H100.", "a run of our DFT code that needed more memory (166 atoms): 1,060 s on 16 vCPUs (Intel Xeon).", "rev-vdW-DF2 single point on a slab in our DFT code, with a search for lower electronic states (166 atoms): 503 s on 32 vCPUs (AMD EPYC).", "rev-vdW-DF2 force constants of an adsorbate by finite differences in our DFT code, 5 runs (166 atoms): 1,323 to 1,900 s each on 16 vCPUs (AMD EPYC, Intel Xeon)."]}